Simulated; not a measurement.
{"what": "The least recoil energy that knocks CH₃ off a surface, as in sputtering and in the ion step of plasma atomic layer etching", "surface": "amorphous SiO₂ with 4.1 Si–CH₃ per nm²", "kick": "It's given to the group CH₃, led by its C, along the outward normal. All its atoms get the same velocity, whereas a real collision usually hits one. Of a recoil of the C alone, only 80% would be the motion of the group as a whole, so its threshold could be quite different.", "series": "Other records change the material, its ending, the modifier, its coverage, the kicked atoms or the angle.", "method": "Born–Oppenheimer molecular dynamics in plane-wave PAW DFT, with r²SCAN in VASP, a cutoff of 400 eV and no dipole correction. It has Γ alone, Gaussian smearing of 0.08 eV, whose free energy it follows, and the PAW files C, H, O and Si.", "search": "The kicked atoms are given one common velocity, and the rest start still, at 0 K. Velocity Verlet moves them on VASP's forces, with no thermostat and a time step that keeps each move under about 0.1 Å. As bonds stretch, the electrons are solved again from spin-polarised starts, and a lower state is taken. A trial near the threshold then goes back to about where that state became the lower. The energy that it still gains is added to the outward motion of the kicked atoms and their ligands. A trial ends once the leading atom has turned back, or has come clear, with whatever it carries, by 2.5 Å more than the covalent radii's sum and at least 4 Å, or by 0.8 Å less once it's over the whole slab and pulled by under 0.2 eV/Å. One that does neither in 1.6 ps or 700 steps, or that nears the slab's next image, counts as not leaving. One that is clear counts as leaving if it has energy to spare. That is its kinetic energy along the normal, less the binding that remains and the numerical drift of the total energy, of which a hot molecule, or one with atoms that weren't kicked, is charged only its rise's share. The binding comes from the slab and the fragment calculated apart, each neutral and as it stands. Kicks are tried until one that takes it off and one that doesn't lie within 6%. That assumes that a stronger kick never does less, which can fail where the atom runs into others or can take them with it. Where that seemed likely, a weaker kick was tried too.", "limits": "This is one site and one direction, and counts only the first flight. What leaves is taken to be neutral, and the electrons stay in their lowest state that was found. Their total spin is free to change, which a real flight may be too quick for, and would then cost more. There are no vibrations, which would spread the threshold, and no spin–orbit coupling, which would lower it for a heavy open-shell atom. It isn't the ion energy at which sputtering begins, since an ion passes on only part of its energy, and that has to be turned outwards.", "check_against_measurements": "Three thresholds in r²SCAN were checked against electron-beam damage. A threshold's largest part is the energy to free an atom, which was checked by 24 elements' cohesive energies, without zero-point or spin–orbit terms. In r²SCAN those are a mean of 0.36 eV (6%) off, and the differences between elements 0.51 eV (25%), of which 94% have the right sign. The three thresholds meet the marks that were set beforehand, and those differences miss theirs, of 20%. Neither check has a surface of this sort, so it's unchecked.", "slab": "C₆H₂₄O₅₄Si₂₉, over 145 Å². The slab was cut from a glass that the learned potential PET-MAD-S 1.6 quenched from the melt, and that r²SCAN+rVV10 relaxed to zero stress. Its lower part is held, and the cut bonds there are capped with H or OH. That potential chose which silanols to condense, and annealed the top, and r²SCAN+rVV10 then chose among several forms. CH₃ took the place of every silanol's OH, and one Si bears two. This is one patch of 1.5 nm² of one glass, whose sites differ from each other and from other patches'. It has strained small rings, and hollows about 5 Å deep. Its CH₃ are crowded, so taking one off can also release strain. Its lattice is r²SCAN+rVV10's, from our DFT code. Its free atoms were relaxed in r²SCAN in VASP, to a largest force of 0.04 eV/Å.", "threshold_in_r²SCAN": {"eV": 4.83, "between_eV": [4.733, 4.993], "found": "where the spare energy vanishes, by interpolation", "the_C_leaves_just_above_it_as": "CH₃", "ratio_to_the_frozen_removal_energy": 1.09}, "the_kicked_atoms": {"about": "In r²SCAN, before the kick. Bonds are judged by distance, up to 1.25 times the covalent radii's sum, but none is counted between a compound's cations, and only one for an H on a non-metal. Bader's charges scatter by about 0.1 e between like atoms.", "kicked_mass_Da": 15.0, "depth_of_the_C_under_the_highest_atom_Å": 0.82, "bonds_to_the_rest_Å": {"C–Si": [1.84]}, "bonds_within_the_group_Å": {"C–H": [1.08, 1.09, 1.09]}, "Bader_charges_e": {"the_kicked_C": -0.78, "the_whole_group": -0.65, "mean_of_the_atoms_that_hold_it": {"Si": 3.1}}, "the_slab's_gap_on_these_k_points_eV": 6.2}, "frozen_removal_energy": {"about": "The energy to take the kicked atoms far away with every atom frozen, theirs and the slab's, as single points on the r²SCAN structure. The slab and the free atoms are each neutral, and each the lowest that a few starting spins led to. The other methods start from r²SCAN's electronic states, and only rVV10 has long-range dispersion. Nothing relaxes, so it's more than a desorption energy.", "eV": {"r²SCAN": 4.43, "r²SCAN+rVV10": 4.53, "PBEsol": 4.75, "RPBE": 4.11, "HSE06": 4.51}, "the_methods": "agree that it costs energy", "spread_eV": 0.64, "spread_%_of_r²SCAN's": 14.3, "moments_in_r²SCAN_μB": {"free CH₃": 1, "the slab that is left": 1.0}}, "trials_in_r²SCAN": [{"kick_eV": 4.733, "outcome": "CH₃ comes clear, but would fall back", "after_fs": 75, "steps_calculated": 66, "highest_rise_of_the_group's_centre_Å": 2.29, "kinetic_energy_along_the_normal_eV": 0.08, "binding_that_remains_eV": 0.12, "spare_eV": -0.12, "gained_by_changes_of_spin_state_eV": 0.03, "drift_of_the_total_energy_%_of_the_kick": 1.6}, {"kick_eV": 4.993, "outcome": "CH₃ leaves", "after_fs": 63, "steps_calculated": 58, "highest_rise_of_the_group's_centre_Å": 2.45, "kinetic_energy_along_the_normal_eV": 0.35, "binding_that_remains_eV": 0.1, "spare_eV": 0.19, "gained_by_changes_of_spin_state_eV": 0.02, "drift_of_the_total_energy_%_of_the_kick": 1.3}, {"kick_eV": 6.502, "outcome": "CH₃ leaves", "after_fs": 37, "steps_calculated": 29, "highest_rise_of_the_group's_centre_Å": 2.37, "kinetic_energy_along_the_normal_eV": 1.99, "binding_that_remains_eV": 0.12, "spare_eV": 1.81, "gained_by_changes_of_spin_state_eV": 0.35, "drift_of_the_total_energy_%_of_the_kick": 1.0}], "the_slowest_flight_that_left": {"about": "In r²SCAN, after the kick of 4.993 eV. The rise, the kinetic energy and the pull are along the normal, for the centre of mass of the kicked atoms with any ligands that hung on them, less any that have broken away. Their moment is that within the PAW spheres, which hold only part of it.", "columns": ["fs", "rise_Å", "kinetic_energy_eV", "the_cell's_potential_energy_eV", "pull_back_eV_per_Å", "moment_μB"], "rows": [[6.85, 0.52, 3.79, 1.17, 3.4, 0.0], [14.71, 1.0, 2.18, 2.52, 3.07, 0.0], [26.71, 1.52, 0.96, 3.68, 1.45, 0.3], [43.21, 2.0, 0.5, 4.1, 0.55, 0.4]], "hardest_pull_eV_per_Å": 3.46, "at_a_rise_of_Å": 0.6, "as_CH₃_comes_clear": {"angle_from_the_normal_deg": 35, "kinetic_energy_of_its_sideways_motion_eV": 0.17, "kinetic_energy_of_its_rotation_and_vibration_eV": 0.0, "kinetic_energy_of_the_slab_eV": 0.29, "largest_move_of_an_atom_of_the_slab_Å": 0.42}}, "tests_of_the_method": {"The frozen removal energy in r²SCAN on a shifted 2×2 mesh": {"eV": 4.43, "difference_eV": 0.0, "difference_%": 0.0}}, "structure": {"about": "In Å, with atoms counted from 0.", "cell": [[12.048, 0.0, 0.0], [-0.184, 12.041, 0.0], [0.0, 0.0, 25.3]], "symbols": ["O", "Si", "Si", "Si", "O", "Si", "O", "O", "O", "O", "O", "O", "O", "O", "O", "O", "Si", "Si", "Si", "Si", "Si", "Si", "O", "Si", "O", "O", "O", "O", "O", "O", "O", "O", "O", "Si", "O", "O", "Si", "O", "O", "O", "Si", "O", "Si", "O", "Si", "Si", "Si", "Si", "O", "O", "O", "Si", "O", "O", "O", "O", "Si", "O", "O", "O", "O", "Si", "O", "O", "O", "O", "Si", "O", "Si", "O", "Si", "Si", "O", "Si", "Si", "O", "O", "O", "Si", "O", "H", "H", "O", "O", "H", "H", "H", "H", "O", "C", "H", "H", "H", "C", "H", "H", "H", "C", "H", "H", "H", "C", "H", "H", "H", "C", "H", "H", "H", "C", "H", "H", "H"], "positions": [[8.161, 3.645, 3.092], [6.606, 3.958, 3.436], [6.571, 8.685, 3.449], [0.771, 0.764, 3.654], [7.192, 10.182, 3.744], [9.444, 3.98, 4.027], [5.076, 8.57, 4.086], [7.549, 7.546, 4.092], [5.941, 2.668, 4.148], [2.237, 0.405, 4.21], [6.488, 5.182, 4.481], [9.145, 0.083, 4.704], [11.695, 0.874, 4.784], [9.067, 5.368, 4.81], [3.884, 10.753, 4.875], [9.703, 2.679, 4.951], [7.654, 6.183, 4.968], [7.948, 10.878, 5.0], [10.2, 1.178, 5.301], [4.285, 9.267, 5.312], [2.985, 4.307, 5.334], [3.326, 0.06, 5.346], [8.806, 9.659, 5.647], [5.352, 2.524, 5.668], [4.459, 1.175, 5.653], [2.943, 5.9, 5.483], [2.968, 8.441, 5.835], [4.364, 3.757, 5.976], [1.782, 3.62, 6.184], [6.863, 11.426, 6.101], [7.343, 6.438, 6.534], [5.329, 9.28, 6.562], [2.308, 11.819, 6.685], [2.827, 7.035, 6.598], [6.5, 2.623, 6.825], [10.34, 1.099, 6.904], [9.226, 9.482, 7.204], [4.132, 7.031, 7.58], [10.7, 10.05, 7.459], [11.707, 3.284, 7.605], [1.28, 3.341, 7.701], [9.045, 7.969, 7.709], [7.1, 11.454, 7.717], [9.01, 3.144, 7.839], [4.982, 8.391, 7.918], [7.712, 7.077, 7.971], [10.439, 2.342, 7.945], [7.56, 2.412, 8.038], [1.404, 6.83, 7.358], [7.91, 0.844, 8.063], [8.199, 10.351, 8.087], [2.033, 0.313, 8.139], [1.964, 1.948, 8.228], [0.354, 11.837, 8.39], [6.421, 7.94, 8.509], [1.658, 4.604, 8.688], [11.447, 10.609, 8.778], [5.896, 11.218, 8.771], [3.989, 9.243, 8.867], [8.076, 6.006, 9.103], [2.819, 11.657, 9.24], [1.167, 6.163, 8.828], [7.042, 2.725, 9.553], [0.293, 9.349, 9.25], [10.741, 1.779, 9.417], [10.403, 11.214, 9.882], [3.396, 10.305, 9.945], [11.726, 6.203, 9.486], [6.007, 11.186, 10.435], [9.741, 6.952, 11.052], [10.32, 0.673, 10.526], [8.569, 5.85, 10.662], [2.268, 9.594, 10.873], [7.342, 1.822, 10.919], [1.16, 8.551, 10.361], [4.574, 10.653, 10.967], [6.221, 0.666, 10.965], [8.762, 1.001, 10.868], [11.334, 6.639, 11.052], [0.085, 8.024, 11.444], [5.891, 4.253, 2.189], [6.495, 8.504, 2.0], [0.771, 2.226, 2.933], [0.269, 11.59, 2.618], [10.634, 4.226, 3.212], [2.94, 4.14, 3.884], [1.397, 2.37, 2.221], [11.44, 11.547, 2.236], [1.954, 7.212, 9.815], [11.967, 5.389, 12.263], [-0.045, 4.374, 11.869], [0.936, 5.682, 12.538], [11.373, 5.381, 13.182], [7.112, 2.759, 12.484], [7.806, 3.57, 12.677], [6.095, 3.159, 12.521], [7.2, 2.033, 13.3], [9.47, 4.246, 10.784], [10.389, 4.324, 10.201], [9.733, 3.959, 11.801], [8.912, 3.454, 10.316], [7.325, 10.084, 11.072], [7.118, 9.069, 10.727], [8.328, 10.341, 10.739], [7.3, 10.083, 12.166], [11.342, 0.832, 12.043], [11.212, 1.809, 12.516], [11.072, 0.064, 12.773], [0.356, 0.707, 11.811], [7.102, 6.118, 11.751], [6.293, 5.435, 11.479], [7.333, 5.976, 12.81], [6.725, 7.136, 11.629]], "held_atoms": [0, 1, 2, 3, 4, 5, 6, 7, 8, 9, 10, 11, 12, 13, 14, 15, 16, 17, 18, 19, 21, 22, 26, 29, 31, 32, 80, 81, 82, 83, 84, 85, 86, 87], "kicked_atoms": [93, 94, 95, 96], "direction_of_the_kick": [0, 0, 1], "moves_of_over_0.2_Å_by_the_end_of_the_trial_at_4.993_eV": {"O 76": [0.0, 0.04, 0.28], "O 77": [0.04, 0.02, 0.22], "C 93": [0.21, -0.62, 2.51], "H 94": [0.33, -0.75, 2.49], "H 95": [0.22, -0.64, 2.57], "H 96": [0.3, -0.96, 1.62], "H 98": [0.03, -0.11, 0.39], "H 99": [-0.38, -0.03, 0.18], "H 110": [0.09, -0.16, 0.12]}}, "run_times": ["r²SCAN relaxation in VASP (113 atoms): 681 s on 32 vCPUs (AMD EPYC).", "single point in VASP (r²SCAN), 7 runs (109 to 113 atoms): 67 to 288 s each on 32 vCPUs (AMD EPYC, Intel Xeon).", "single points of a free atom or molecule in VASP, in several spin states (r²SCAN), 4 runs (4 atoms): 34 to 118 s each on 16 vCPUs (AMD EPYC, Intel Xeon).", "a leg of a r²SCAN trajectory in VASP, 4 runs (113 atoms): 1,377 to 3,275 s each on 32 vCPUs (AMD EPYC, Intel Xeon).", "single points in VASP (r²SCAN, r²SCAN+rVV10, PBEsol, RPBE), 2 runs (109 to 113 atoms): 152 to 168 s each on 32 vCPUs (AMD EPYC, Intel Xeon).", "single points of a free atom or molecule in VASP, in several spin states (r²SCAN, r²SCAN+rVV10, PBEsol, RPBE) (4 atoms): 88 s on 16 vCPUs (AMD EPYC).", "r²SCAN single point in VASP, with Bader's charges by critic2 (113 atoms): 157 s on 32 vCPUs (AMD EPYC).", "single points in VASP (r²SCAN, HSE06), 2 runs (109 to 113 atoms): 304 to 758 s each on 32 vCPUs (AMD EPYC, Intel Xeon).", "single points of a free atom or molecule in VASP, in several spin states (r²SCAN, HSE06) (4 atoms): 115 s on 16 vCPUs (AMD EPYC)."]}